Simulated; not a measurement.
{"formula": "Ag2CdSnSe2S2", "space_group": "Fmm2", "property": "point defect", "of": {"defect": "Ce on Cd's site"}, "method": {"name": "HSE06 supercell at one k-point, with the atoms held where r²SCAN+rVV10 left them after a search in PBEsol, and corrected for its size", "program": "VASP 6.6.1, with our DFT code for the band gap and the permittivities, and pydefect 0.10.1 for the correction", "known_error": "Levels of a 4f shell weren't checked against measurement, but in r²SCAN Eu's lay 1.1 and 2.9 eV nearer the valence band, in two crystals, than an empirical model of spectra puts them."}, "notes": ["Charges from +2 to 0 were calculated, in a supercell of 48 atoms whose images lie 11.1 Å apart. There, at one mean-value k-point, away from Γ, VASP relaxed eleven defect structures with PBEsol, and then, with r²SCAN+rVV10, the best at each charge that the defect held. A relaxation stops, often at its first step in the second functional, once it is predicted to gain under 4 meV more in the first or 8 meV in the second, and that gain is counted. One that runs out of steps may have up to 50 meV left. The size correction (after Kumagai and Oba) uses a static permittivity of 9.5 to 10.8 by axis, from our DFT code's perturbation theory with r²SCAN. That functional gives this crystal a direct gap of only 0.35 eV, so the permittivity is a rough one, from a coarse k-mesh that avoids the points of high symmetry.", "Where Ce has a partly filled d or f shell, its levels are less sure, since its structures and spins come from semilocal functionals, and a hybrid too can misplace such a shell. Spin–orbit coupling is left out, though it is strong in the f shell of Ce.", "Only the nearest neighbours are listed, so longer bonds may be left out.", "The remaining notes are on the crystal's structure and ground state.", "r²SCAN+rVV10 puts Cu's and Ag's filled d levels too high, so such a compound's gap is typically 0.6 to 1.1 eV too narrow, and can close."], "caution": "Some of these results are doubtful; see the notes after them.", "structure": {"cell": {"a": 8.147, "b": 8.372, "c": 12.096}, "sites": [["Ag", "8b", 0.25, 0.25, 0], ["Cd", "4a", 0, 0, 0.2307], ["Sn", "4a", 0, 0, 0.7364], ["Se", "8c", 0, 0.2445, 0.8604], ["S", "8d", 0.2376, 0, 0.6143]], "relaxed_in": "r²SCAN+rVV10", "starting_structure": "a calculated one from the Open Quantum Materials Database"}, "values": {"host_band_gap_eV": 0.91, "stable_charges": [1, 0], "further_charges_may_be_stable": true, "transition_levels": [{"charges": "+1/0", "above_valence_band_eV": null, "below_conduction_band_eV": null}]}, "ground_state": {"method": "r²SCAN+rVV10", "program": "our DFT code", "energy_above_hull_meV_per_atom": 24, "magnetic_order": "none"}, "notes_on_the_results": {"notes": ["VASP then ran HSE06 on three of the defect's structures and on the perfect cell, with the atoms held. Those are the states that were stable in r²SCAN or might become so, with any other spin that lay lowest in PBEsol but that neither of the two could hold, and the hybrid hasn't tested any other charge. The valence-band top is the perfect cell's highest level, moved by r²SCAN's step from its k-point to the true top, and the gap of 0.9 eV is HSE06's by our DFT code. These values leave out spin–orbit coupling, which hardly changes the ground state's gap.", "As the Fermi level rises through the gap, the defect's charge goes from +1 to 0. (+1/0) isn't settled: at a charge of 0, a further electron may well be held like the one before it, but this method can't show by how much. It isn't known whether the defect can turn negative.", "Counting from the valence-band top, the study from r²SCAN+rVV10's energies, in the same gap, has (+1/0) not settled.", "At a charge of +1, with one unpaired electron and 98% of the atoms' spin on one Ce, it has 2 S at 2.74 Å and 2 Se at 2.91 Å, where Cd had 2 S at 2.56 Å and 2 Se at 2.65 Å, and lies 0.7 Å off the site.", "These further numbers aren't settled. By HSE06's own states, at +2, +1 and 0, (+1/0) lies 0.68 eV inside the conduction band. The energy of so spread an electron depends on the cell. At its one k-point, the perfect crystal's lowest empty level lies 1.03 eV above the conduction-band bottom, and the electron gains up to 0.11 eV by exchange with itself."]}, "run_times": {"this_property": ["Our DFT code, r²SCAN single point, 2 runs (8 atoms): 11 s (45 k-points) and 28 s (180 k-points) on 4 vCPUs (AMD EPYC).", "Our DFT code, r²SCAN single point with band energies, 3 runs (8 atoms, 128 k-points): from 12 s (bands at 4 k-points) to 45 s (bands at 110 k-points) on 4 vCPUs (AMD EPYC), summing to 77 s.", "Our DFT code, HSE06 single point with band energies (8 atoms, 75 k-points, bands at 1 k-point): 93 s on 16 vCPUs (AMD EPYC).", "Our DFT code, HSE06 single point (8 atoms, 75 k-points): 62 s on 16 vCPUs (AMD EPYC).", "Our DFT code, r²SCAN single point with band energies (8 atoms, 5×5×5 k-mesh, bands at 4 k-points): 15 s on 4 vCPUs (AMD EPYC).", "Our DFT code, r²SCAN DFPT permittivity and Born charges with their ground state (8 atoms, 45 k-points): 8.3 min on 4 vCPUs (AMD EPYC).", "Our DFT code, r²SCAN DFPT Γ-point phonons with their ground state (8 atoms, 45 k-points): 12 min on 16 vCPUs (AMD EPYC).", "pydefect, finite-size charge corrections, 9 runs: 2 to 3 s each on 4 vCPUs, summing to 19 s.", "Its runs, timed or not, include those on the perfect crystal, and the semilocal search for the defect's structures."]}}